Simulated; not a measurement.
{"formula": "SrGaF6", "space_group": "R-3m", "property": "electric field gradients and quadrupole couplings", "method": {"name": "r²SCAN", "program": "dft", "known_error": "In our tests on 74 crystals, none a known magnet or with a U, 83 quadrupole couplings lay typically 10% from the measured ones, but small ones can be far off, and in four salts with nearly degenerate d orbitals Fe's Mössbauer splittings were mostly 1.6 to 3 times too large."}, "notes": ["The gradients are for atoms at rest. Vzz is the tensor's principal value of largest size. A coupling is the size of eQVzz/h, for the isotope's tabulated quadrupole moment Q (Stone, IAEA, INDC(NDS)-0833, 2021).", "The gradients are those of the magnetic state, whose order, uneven filling of the orbitals or slight distortion can give a site a gradient or an asymmetry that the structure's symmetry forbids. Where it makes a site's atoms differ, the largest is given. An NQR line leaves out the hyperfine field of that order, which would split it.", "The remaining notes are on the crystal's structure and ground state.", "r²SCAN can give a metal moments that are too large, or that the real one lacks, and can choose the wrong order."], "caution": "Some of these results are doubtful; see the notes after them.", "values": {"sites": {"Sr": {"Vzz_1e21_V_per_m2": 6.38, "asymmetry": 0.0, "isotope": "87Sr", "quadrupole_coupling_size_MHz": 47.1, "highest_NQR_line_MHz": 7.85}, "Ga": {"Vzz_1e21_V_per_m2": -1.87, "asymmetry": 0.0, "Vzz_axis": "along c", "isotope": "69Ga", "quadrupole_coupling_size_MHz": 7.74, "highest_NQR_line_MHz": 3.87}, "F": {"Vzz_1e21_V_per_m2": -6.81, "asymmetry": 0.23}}}, "structure": {"cell": {"a": 7.032, "c": 7.082}, "sites": [["Sr", "3a", 0, 0, 0], ["Ga", "3b", 0, 0, 0.5], ["F", "18h", 0.1216, 0.8784, 0.6639]], "relaxed_in": "r²SCAN", "starting_structure": "a calculated one from the Alexandria database"}, "ground_state": {"method": "r²SCAN", "program": "dft", "energy_above_hull_meV_per_atom": 108, "magnetic_order": "ferromagnetic", "kind_of_order_is_decided_in_this_method": false}, "notes_on_the_results": {"notes": ["By Löwdin's projections, Ga's p orbital along the axis of Vzz holds 0.39 electrons, and the two across it 0.36 each on average. These counts move charge from anions to cations, so they compare only between sites with like neighbours, and to about 0.03 electron. In our tests an imbalance of under 0.2 electron followed the gradient poorly.", "At Sr and F, a coarser mesh of k-points may change the gradient by up to a quarter, or by 0.04 × 10²¹ V/m² where it is small.", "The remaining notes are on the crystal's structure and ground state.", "The magnetic order is undecided, since the lowest states are too close to rank with confidence.", "The crystal's carriers and moments are those of holes in its anions' p bands. A functional without exact exchange spreads such holes too far, and so can a hybrid on the same symmetric structure. A real crystal would probably trap them, on single anions or in bonds between two, and not be a magnetic metal."]}, "run_times": {"this_property": ["r²SCAN single point with electric field gradients, 2 runs (8 atoms, spin-polarised): 25 s (2,000 k-points) and 42 s (4,394 k-points) on 16 vCPUs (AMD EPYC).", "r²SCAN single point (8 atoms, 1,024 k-points, spin-polarised): 21 s on 16 vCPUs (AMD EPYC).", "Together these used 23 vCPU-minutes."]}}